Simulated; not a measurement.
{"formula": "AgCo(SO4)2", "space_group": "C2/m", "property": "Bader charges", "method": {"name": "r²SCAN+U (U = 2.3 eV on Co), with Bader's analysis of the density", "program": "our DFT code", "known_error": "In our tests on over 100 crystals, our DFT code's and VASP's mean charges of an element differed by 0.01 e in the median, and by about 0.3 e at most, in perchlorates, where our DFT code's match a calculation with all the electrons."}, "notes": ["Sites are numbered by element in the order of the structure's list, and are given only where an element's atoms differ by 0.05 e or more.", "A Bader charge is not an oxidation state: in a salt it's usually smaller, and in an alloy it also counts how the atoms share the space.", "Our own script averages the atoms' charges, and gives any maximum of the density on a bond between two like atoms of a non-metal or metalloid to those atoms.", "Electrons between the atoms, as in an electride, count as an atom's unless the density has a maximum there.", "The remaining notes are on the crystal's structure and ground state.", "r²SCAN+U can choose the wrong magnetic order, or give one to a crystal that really has none."], "caution": "The crystal's structure or ground state is in some doubt; see the notes after the results.", "values": {"mean_charges_e": {"Ag": 1.15, "Co": 1.56, "S": 4.09, "O": -1.36}, "charges_of_unlike_sites_e": {"O1": -1.4, "O2": -1.31, "O3": -1.37}, "mean_basin_volumes_Å3": {"Ag": 15.9, "Co": 8.9, "S": 3.5, "O": 14.2}}, "structure": {"cell": {"a": 8.078, "b": 5.28, "c": 6.908, "beta": 93.73}, "sites": [["Ag", "2a", 0, 0, 0], ["Co", "2c", 0, 0, 0.5], ["S", "4i", 0.3493, 0, 0.2681], ["O", "4i", 0.2409, 0, 0.428], ["O", "4i", 0.2592, 0, 0.0747], ["O", "8j", 0.0423, 0.2704, 0.7205]], "relaxed_in": "r²SCAN+U (U = 2.3 eV on Co)", "starting_structure": "a calculated one, made by putting other elements into a structure from the Materials Project or the Crystallography Open Database and relaxing it with the learned potential PET-OMat"}, "ground_state": {"method": "r²SCAN+U", "program": "our DFT code", "energy_above_hull_meV_per_atom": 5, "magnetic_order": "antiferromagnetic", "kind_of_order_is_decided_in_this_method": false}, "notes_on_the_results": {"notes": ["The remaining notes are on the crystal's structure and ground state.", "The magnetic order is undecided, since the lowest states are too close to rank with confidence.", "The crystal comes out as a metal with its U, which suits insulators: a U favours moments, and an order of charges or orbitals that would open a gap can be missed."]}, "run_times": {"this_property": ["Our DFT code, r²SCAN+U single point with Bader charges (24 atoms, 294 k-points, spin-polarised): 1.8 min on 16 vCPUs (AMD EPYC)."]}}